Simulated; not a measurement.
{"formula": "Ba2NiIn", "space_group": "Cm", "property": "relaxed structure and formation energy", "method": {"name": "r²SCAN+rVV10", "program": "dft", "known_error": "On layered crystals in our tests, it missed measured formation enthalpies by 0.08 eV per atom and volumes by 1.9% on average. Its competing phases and elements may have used any of our builds. Put on one zero, their energies agreed within 0.13 meV per atom in nine of ten, but about one magnetic run in fifty ended in another state."}, "notes": ["A learned potential took the relaxation's first steps, and DFT finished it. No distortion of lower symmetry was looked for, except any that an order of spins or orbitals brings, so the crystal may be unstable against one.", "The hull is built from a list of measured and predicted phases of these elements, in the same method. Most of those were relaxed by a learned potential and then loosely by DFT, which in a few left the potential's cell as it was.", "In our tests the cohesive energies of 22 transition metals missed by 0.4 eV per atom on average, and a compound carries its elements' errors in proportion.", "The states at the Fermi level are averaged over about 0.1 eV.", "A label such as Ba1 counts that element's sites, in the structure's order.", "The formation energy is relative to bcc Ba, ferromagnetic fcc Ni and fcc In.", "Our list of phases has no other structure of this formula, so none was compared."], "caution": "Some of these results are doubtful; see the notes after them.", "structure": {"cell": {"a": 7.551, "b": 4.754, "c": 9.214, "beta": 109.79}, "sites": [["Ba", "2a", 0, 0, 0], ["Ba", "2a", 0.2106, 0, 0.514], ["Ni", "2a", 0.4116, 0, 0.2573], ["In", "2a", 0.7567, 0, 0.2571]], "relaxed_in": "r²SCAN+rVV10", "before_relaxation": {"source": "a calculated one from the Alexandria database", "space_group": "R3m", "cell": {"a": 4.649, "c": 25.992}, "sites": [["Ba", "3a", 0, 0, 0], ["Ba", "3a", 0, 0, 0.1693], ["Ni", "3a", 0, 0, 0.4179], ["In", "3a", 0, 0, 0.7513]]}}, "values": {"formation_energy_eV_per_atom": -0.183, "energy_above_hull_meV_per_atom": 150, "cohesive_energy_eV_per_atom": 3.18, "band_gap_eV": 0.0, "states_at_fermi_level_per_eV_per_atom": 0.84, "unenhanced_sommerfeld_coefficient_mJ_per_K2_per_mol_of_atoms": 1.98, "density_g_per_cm3": 4.78, "volume_Å3_per_atom": 38.9, "magnetic_order": "antiferromagnetic", "kind_of_order_is_decided_in_this_method": true, "net_moment_μB_per_formula_unit": 0.0, "dimensions_of_bonding": 2, "is_polar": true, "nearest_neighbours_Å": {"Ni–In": 2.61, "Ba–Ni": 3.21}, "neighbours": {"Ba1": "3 Ni (1 at 3.21 and 2 at 3.58 Å) and 3 In at 3.45 Å", "Ba2": "3 Ni (1 at 3.21 and 2 at 3.57 Å) and 3 In (1 at 3.44 and 2 at 3.45 Å)", "Ni": "3 In (1 at 2.61 and 2 at 2.65 Å) and 6 Ba (2 at 3.21, 2 at 3.57 and 2 at 3.58 Å)", "In": "3 Ni (1 at 2.61 and 2 at 2.65 Å) and 6 Ba (1 at 3.44 and 5 at 3.45 Å)"}, "lowest_mixture_of_other_formulas": [{"formula": "Ba28In11", "space_group": "Imm2", "share_of_atoms": 0.574, "formation_energy_eV_per_atom": -0.398, "structure_is_by_analogy": true}, {"formula": "Ni", "share_of_atoms": 0.25}, {"formula": "BaIn", "space_group": "Cmcm", "share_of_atoms": 0.176, "formation_energy_eV_per_atom": -0.594, "structure_is_from": "the Materials Project"}], "energy_above_that_mixture_meV_per_atom": 150}, "notes_on_the_results": {"notes": ["The crystal's relaxation began in space group R3m with 4 atoms in the primitive cell, and didn't keep that symmetry.", "The strongest bonds, judged by their lengths, form layers, and the shortest contact between those is Ba–Ba at 4.88 Å.", "Only some starts reach its moments, and DFT often gives such a metal moments that the real one lacks, so this one's may not be real."]}, "run_times": {"relaxation_and_ground_state": ["The learned potential PET-OMat, first guess at the structure, which DFT may not use (4 atoms): 10 s on 4 vCPUs (AMD EPYC).", "r²SCAN+rVV10 single point, 5 runs: from 10 s (4 atoms, 64 k-points, spin-polarised) to 27 s (8 atoms, 128 k-points, spin-polarised, light settings) on 4 vCPUs (AMD EPYC), summing to 90 s.", "r²SCAN+rVV10 single point, 3 runs (8 atoms, 128 k-points, spin-polarised, light settings): 15 to 20 s each on 16 vCPUs (AMD EPYC), summing to 51 s.", "r²SCAN+rVV10 relaxation, 4 runs: from 21 s (4 atoms, 1,350 k-points, 5 steps) to 2.3 min (8 atoms, 280 k-points, spin-polarised, 10 steps) on 16 vCPUs (AMD EPYC), summing to 4.3 min.", "r²SCAN+rVV10 single point with band energies (8 atoms, 280 k-points, bands at 213 k-points, spin-polarised): 55 s on 16 vCPUs (AMD EPYC).", "Together these used 1.7 vCPU-hours."]}}